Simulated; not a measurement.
{"formula": "Ba3InGaGe2", "space_group": "Imm2", "property": "orbital make-up of the electronic states", "method": {"name": "r²SCAN, with Löwdin's projections of the states", "program": "our DFT code", "known_error": "In our tests on 61 crystals, our DFT code and VASP agreed within 0.05 eV on a centre and 1 point on a share nine times in ten, but another choice of orbitals often changes a share by 10 to 60% of itself, and typically moves a centre by 0.1 eV, or by 0.3 for an early metal's d and 0.7 for a metal's p."}, "notes": ["Our DFT code projects the states on free atoms' orbitals, made orthogonal by Löwdin's method, and our own script averages over energy, so counts and shares are approximate.", "A shell's centre is the mean energy of the middle 80% of its filled states, over all its element's atoms, and its marks are the means around their 10% and 90% points. Its count includes its share of the bonds, so a formally empty shell has one too.", "Energies are from the Fermi level, and states are counted down to −17 eV. A shell may have gaps between its marks, so its centre is a mean and needn't be a level. Weight in a distant band can pull a mark far out, and the centre too.", "Densities of states are of both spins, and are converged to about 5%, except beside narrow peaks and in dips. Those at the Fermi level are averaged over about 0.1 eV, so beside a steep edge they take in its tail.", "The rest of the states lies in shells that aren't named, such as most elements' outer s, or in no orbital, as between the atoms. Most metals' empty p shells aren't projected on, so their neighbours' counts and shares take in part of that weight.", "The empty d shell of Ba is projected on for the shares, and not for the counts.", "The d shell of Ba is wide enough to take in part of the neighbours' states, so its weight at the Fermi level can be too high.", "These states are calculated without spin–orbit coupling, which would split Ba 5p and In 5p."], "structure": {"cell": {"a": 4.428, "b": 5.134, "c": 20.288}, "sites": [["Ba", "2a", 0, 0, 0], ["Ba", "2a", 0, 0, 0.3674], ["Ba", "2b", 0, 0.5, 0.6781], ["In", "2b", 0, 0.5, 0.2449], ["Ga", "2b", 0, 0.5, 0.1147], ["Ge", "2a", 0, 0, 0.5462], ["Ge", "2a", 0, 0, 0.8229]], "relaxed_in": "r²SCAN", "starting_structure": "a calculated one from the Open Quantum Materials Database"}, "values": {"filled_shells": {"Ba 5p": {"electrons_per_atom": 6.0, "centre_eV": -14.01, "lower_mark_eV": -14.3, "upper_mark_eV": -13.6}, "In 5s": {"electrons_per_atom": 1.2, "centre_eV": -5.77, "lower_mark_eV": -8.7, "upper_mark_eV": -3.1}, "In 5p": {"electrons_per_atom": 2.5, "centre_eV": -2.56, "lower_mark_eV": -9.1, "upper_mark_eV": -0.4}, "Ga 4s": {"electrons_per_atom": 1.2, "centre_eV": -6.38, "lower_mark_eV": -9.0, "upper_mark_eV": -3.4}, "Ga 4p": {"electrons_per_atom": 2.6, "centre_eV": -2.51, "lower_mark_eV": -8.7, "upper_mark_eV": -0.4}, "Ge 4s": {"electrons_per_atom": 1.5, "centre_eV": -7.97, "lower_mark_eV": -9.0, "upper_mark_eV": -4.6}, "Ge 4p": {"electrons_per_atom": 3.6, "centre_eV": -1.72, "lower_mark_eV": -4.9, "upper_mark_eV": -0.7}}, "states_at_the_fermi_level_per_eV_per_atom": 0.37, "mean_states_per_eV_per_atom_in_ranges_from_the_fermi_level": {"−1.5 to 0 eV": 0.65, "−0.3 to 0 eV": 0.38, "0 to 0.3 eV": 0.32, "0 to 1.5 eV": 0.56}, "shares_at_the_fermi_level_percent": {"Ba 5d": 59, "Ge 4p": 14, "Ga 4p": 10, "In 5p": 9, "Ga 4s": 2, "In 5s": 1, "Ge 4s": 1, "the rest": 4}, "states_at_the_fermi_level_per_eV_per_atom_of_its_element": {"Ba 5d": 0.51, "In 5s": 0.037, "In 5p": 0.23, "Ga 4s": 0.04, "Ga 4p": 0.27, "Ge 4s": 0.008, "Ge 4p": 0.17}}, "ground_state": {"method": "r²SCAN", "program": "our DFT code", "energy_above_hull_meV_per_atom": 23, "magnetic_order": "none"}, "notes_on_the_results": {"notes": ["Within 1.5 eV of the Fermi level the density of states, per eV and atom and averaged over about 0.1 eV, is highest (1.04) at −1.05 eV. It stays above half of that from −2.18 to −0.68 eV, which reaches beyond those 1.5 eV. Within 1.5 eV of the Fermi level it is lowest (0.30) at +0.20 eV."]}, "run_times": {"this_property": ["Our DFT code, r²SCAN single point with density of states, 2 runs (7 atoms, 8×8×8 k-mesh, 15×15×15 k-mesh for the density of states): 72 to 85 s each on 16 vCPUs (AMD EPYC).", "Of these, the runs added for the analysis of the shells (methods run: r²SCAN) used 19 vCPU-minutes.", "Of these, the runs added for the analysis of the Fermi level (methods run: r²SCAN) used 23 vCPU-minutes.", "A calculation may also rest on runs that weren't added for it."]}}